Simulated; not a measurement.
{"material": "amorphous SiO₂/largely crystalline HfO₂ with an oxide layer of 75% Sn and 25% Ge", "family": "dipole layers between amorphous silica and largely crystalline hafnia", "design": {"dopant": "Sn", "codopant": "Ge", "share": 25}, "added_cations_1e14_per_cm2": {"Ge": 1.81, "Sn": 5.44}, "method": "Learned potentials made this structure. NEP89 quenched the two films, and PET-MAD relaxed them, and then, with every mass set to 25 u, melted the middle of the stack at 5000 K, held it at 3200 K for 4.5 ps, cooled it to 1400 K in 9 ps and then to 100 K, and relaxed it. r²SCAN at 500 eV (PAW, Γ point, dipole correction) then relaxed it for up to 12 steps, towards 0.12 eV/Å. Atoms tagged 0 stayed where the potentials put them, and those tagged 2 moved as one body. The undoped stacks' and crystalline oxides' values were calculated beforehand in the DFT code, with the same PAW files. A threshold shift is the vacuum step of a blank, which is the same stack with a layer of HfO₂, less this stack's.", "check_against_measurements": "This method missed its check: for six elements, differences between mean shifts were 0.32 V off, where 0.25 was allowed and predicting no change gives 0.44. That supports a large change's direction, and not its size. The other quantities are unchecked. No measured shift was compared for Ge. No measured shift was compared for Sn.", "limits": "There is no silicon channel, gate metal or fixed charge, and the layer was put at the interface by hand. The potentials have no explicit long-range electrostatics. PET-MAD's energies favour large dipoles more than r²SCAN's do, so it probably exaggerates differences between layers. The slab's free faces can set its gap. The melt's height is fixed by an assumed volume for each oxide, which the added thickness mostly repeats.", "note": "This is one small glass. Its step scatters from glass to glass by 0.6 to 1.2 V, depending on the layer, so only the mean of many is a prediction. A state's shares are as the DFT code divides it among the atoms, and another division would give other shares.", "zero_of_the_shifts": "The blank only adds HfO₂ to HfO₂, which should shift nothing, yet its vacuum step lies 0.26 ± 0.05 V from that of the stack with no layer, for an unknown cause. So the zero of these shifts is unsure by about that much, and those from the blank were mostly more negative than the measured ones.", "threshold_shift_of_all_cells_V": {"mean": 0.03, "standard_error": 0.074, "cells": 123, "mean_from_the_stack_with_no_layer": 0.295}, "r2SCAN": {"vacuum_step_hafnia_less_silica_eV": -1.46, "slab_gap_eV": 3.143, "highest_filled_state_shares": {"Si": 0.0, "O": 0.94, "Hf": 0.05, "Sn": 0.0, "Ge": 0.0}, "lowest_empty_state_shares": {"Si": 0.02, "O": 0.61, "Hf": 0.07, "Sn": 0.29, "Ge": 0.01}, "threshold_shift_V": -0.561, "largest_force_left_eV_per_angstrom": 0.374, "dopants": {"Ge": {"effective_coordination_number": 4.86, "oxygen_bond_angstrom": 1.82, "share_of_its_oxygens_on_Si": 0.1, "share_of_its_oxygens_on_Hf": 0.7}, "Sn": {"effective_coordination_number": 4.9, "oxygen_bond_angstrom": 2.019, "share_of_its_oxygens_on_Si": 0.31, "share_of_its_oxygens_on_Hf": 0.65}}, "Si_O_Si_bridges": 43, "oxygens_on_one_Si": 10, "O_O_bonds": 0}, "structure_from_the_learned_potentials": {"cell_angstrom": [10.5, 10.5, 29.0], "elements": "Si O O Si O O Si O O O O O O O O O O O Si Si O Si O O O O Si Si O O Si O O Si Si O Si O Si Si O O O O Si Si O O O O O O O Si Si O O O Si Si Si O O Si O O O Si O O O Si O Hf Hf O Hf O O O Hf O O Hf O O O O O O Hf Hf Hf O O O O Hf O Hf Hf O O Hf Hf O O Hf O Hf Hf O Hf O Hf O Hf O O O O O Hf O O Hf O O O Hf O O O O O O O O O O O Hf O Hf O O O Sn O O Sn O O O Sn O O O O Ge Ge O Sn Sn O O O Sn", "tags": "110110010111001001101111011001000100010100000111100100100011011010001010111222122112212221121211222211121221122221121111221122121121211221221112111111111111111111111111", "positions_angstrom": [[3.215, 8.275, 10.359], [3.494, 6.853, 9.614], [6.627, 9.704, 5.353], [10.162, 1.134, 10.966], [4.946, 6.615, 14.436], [6.718, 4.893, 7.547], [4.509, 2.993, 8.26], [5.898, 2.901, 9.063], [7.6, 8.615, 7.645], [9.695, 0.579, 15.357], [5.658, 9.968, 15.279], [7.042, 9.319, 10.385], [5.556, 5.339, 5.21], [1.045, 4.351, 5.871], [3.979, 9.595, 9.735], [8.348, 3.036, 8.21], [1.243, 9.675, 5.484], [7.523, 4.478, 10.226], [2.975, 3.837, 11.659], [0.204, 8.68, 6.261], [3.108, 9.973, 16.021], [7.314, 10.344, 11.66], [3.736, 8.123, 11.857], [1.733, 1.375, 14.677], [4.457, 6.346, 7.33], [8.645, 0.715, 11.289], [4.619, 9.569, 16.429], [7.862, 9.688, 6.43], [9.864, 2.401, 6.174], [10.043, 5.123, 9.802], [4.021, 10.445, 8.37], [7.293, 3.114, 5.762], [2.915, 6.08, 5.237], [0.458, 3.753, 9.686], [3.371, 5.82, 8.392], [4.822, 3.277, 6.681], [7.117, 3.914, 8.791], [0.405, 0.341, 9.764], [1.555, 5.878, 6.126], [8.632, 5.625, 10.535], [3.652, 4.265, 8.81], [3.831, 10.454, 5.25], [1.917, 5.953, 7.708], [3.85, 1.557, 8.459], [6.113, 4.17, 6.208], [4.732, 1.621, 12.394], [7.929, 6.854, 9.706], [3.586, 5.208, 12.118], [5.973, 0.787, 11.788], [1.891, 1.73, 6.102], [5.171, 9.845, 7.388], [1.808, 3.973, 10.568], [8.015, 0.734, 6.919], [0.844, 2.901, 6.607], [1.965, 1.375, 13.07], [9.223, 9.119, 5.752], [2.683, 10.059, 7.534], [0.941, 3.118, 8.22], [0.39, 9.254, 9.424], [7.958, 8.43, 9.323], [2.395, 0.167, 6.048], [4.149, 2.754, 11.343], [7.636, 9.706, 13.134], [8.362, 2.306, 6.74], [1.606, 8.533, 10.191], [4.749, 7.971, 5.331], [0.517, 7.113, 5.869], [4.431, 6.442, 5.715], [9.438, 8.779, 9.908], [0.293, 8.938, 7.868], [10.11, 2.67, 10.529], [5.069, 9.499, 5.789], [8.604, 2.08, 17.917], [6.794, 2.491, 19.437], [9.406, 2.458, 16.031], [3.622, 9.072, 21.971], [4.739, 7.324, 22.259], [6.104, 0.321, 23.732], [2.097, 7.156, 19.779], [3.62, 5.577, 21.971], [4.737, 0.322, 22.257], [2.727, 9.113, 18.473], [5.06, 2.366, 13.788], [7.402, 9.066, 23.36], [3.622, 2.074, 21.969], [10.231, 7.287, 20.285], [8.872, 5.57, 21.971], [6.148, 2.066, 21.773], [8.546, 0.316, 23.782], [7.376, 6.493, 17.601], [1.008, 8.872, 19.733], [2.154, 9.071, 23.364], [0.684, 5.621, 19.553], [3.298, 3.824, 23.783], [1.974, 7.926, 14.013], [4.934, 7.406, 19.886], [8.546, 3.815, 23.781], [4.736, 3.825, 22.257], [8.551, 7.318, 23.788], [7.399, 2.066, 23.358], [1.148, 10.347, 16.035], [2.18, 3.066, 12.992], [0.333, 8.542, 15.939], [2.151, 2.073, 23.359], [3.426, 6.985, 18.29], [0.855, 3.823, 23.733], [8.873, 9.066, 21.97], [9.166, 7.435, 16.931], [7.374, 0.33, 19.474], [9.99, 7.318, 22.263], [9.986, 3.818, 22.258], [0.902, 9.061, 21.78], [7.402, 5.567, 23.36], [4.812, 0.22, 20.208], [6.216, 9.163, 19.706], [3.303, 7.325, 23.79], [0.989, 1.846, 19.607], [8.729, 5.792, 12.16], [5.032, 3.612, 19.989], [2.115, 0.225, 20.19], [6.15, 9.064, 21.776], [6.11, 7.318, 23.733], [3.999, 3.683, 18.273], [2.541, 4.937, 18.738], [6.105, 3.821, 23.731], [2.151, 5.573, 23.363], [5.009, 5.556, 17.878], [0.898, 2.066, 21.775], [7.611, 4.219, 19.618], [6.601, 5.964, 19.446], [6.149, 5.568, 21.775], [10.098, 0.418, 20.093], [0.899, 5.567, 21.777], [0.159, 3.673, 19.997], [9.17, 3.735, 14.549], [3.297, 0.324, 23.782], [8.871, 2.065, 21.967], [7.412, 1.741, 15.386], [0.86, 7.317, 23.738], [0.856, 0.323, 23.733], [0.558, 0.771, 17.728], [8.551, 5.534, 14.151], [4.856, 7.998, 16.928], [9.987, 0.317, 22.258], [5.826, 2.732, 17.641], [10.139, 6.067, 17.943], [2.256, 6.802, 16.743], [2.12, 3.578, 15.099], [7.488, 7.698, 19.813], [4.958, 10.319, 17.873], [5.813, 2.914, 15.535], [9.981, 8.85, 18.361], [7.752, 7.161, 15.188], [0.646, 0.945, 12.277], [7.627, 10.256, 15.034], [2.053, 5.443, 14.451], [0.724, 3.244, 16.399], [3.358, 0.707, 12.62], [10.096, 6.303, 15.226], [1.268, 6.982, 15.31], [3.502, 0.18, 19.008], [2.946, 1.909, 18.593], [9.026, 0.111, 18.308], [6.011, 6.471, 16.068], [6.746, 4.679, 15.282], [3.862, 3.444, 16.099], [8.058, 9.444, 16.84], [3.423, 6.789, 13.274]]}, "structure_after_r2SCAN": {"cell_angstrom": [10.5, 10.5, 29.0], "elements": "Si O O Si O O Si O O O O O O O O O O O Si Si O Si O O O O Si Si O O Si O O Si Si O Si O Si Si O O O O Si Si O O O O O O O Si Si O O O Si Si Si O O Si O O O Si O O O Si O Hf Hf O Hf O O O Hf O O Hf O O O O O O Hf Hf Hf O O O O Hf O Hf Hf O O Hf Hf O O Hf O Hf Hf O Hf O Hf O Hf O O O O O Hf O O Hf O O O Hf O O O O O O O O O O O Hf O Hf O O O Sn O O Sn O O O Sn O O O O Ge Ge O Sn Sn O O O Sn", "tags": "110110010111001001101111011001000100010100000111100100100011011010001010111222122112212221121211222211121221122221121111221122121121211221221112111111111111111111111111", "positions_angstrom": [[3.179, 8.313, 10.321], [3.438, 6.874, 9.598], [6.627, 9.704, 5.353], [9.988, 1.189, 10.85], [4.214, 7.053, 14.565], [6.718, 4.893, 7.547], [4.509, 2.993, 8.26], [5.899, 2.898, 9.058], [7.6, 8.615, 7.645], [9.252, 0.503, 15.152], [5.292, 10.044, 14.735], [6.938, 9.356, 10.205], [5.556, 5.339, 5.21], [1.045, 4.351, 5.871], [3.978, 9.612, 9.73], [8.348, 3.036, 8.21], [1.243, 9.675, 5.484], [7.494, 4.488, 10.22], [2.841, 3.816, 11.552], [0.204, 8.68, 6.261], [2.644, 9.729, 15.172], [7.133, 10.426, 11.429], [3.75, 8.122, 11.794], [1.359, 1.443, 14.571], [4.457, 6.346, 7.33], [8.43, 0.85, 11.048], [4.122, 9.807, 15.809], [7.862, 9.688, 6.43], [9.864, 2.401, 6.174], [9.96, 5.167, 9.622], [4.021, 10.445, 8.37], [7.293, 3.114, 5.762], [2.915, 6.08, 5.237], [0.404, 3.823, 9.618], [3.371, 5.82, 8.392], [4.822, 3.277, 6.681], [7.117, 3.914, 8.791], [0.242, 0.383, 9.663], [1.555, 5.878, 6.126], [8.59, 5.669, 10.399], [3.652, 4.265, 8.81], [3.831, 10.454, 5.25], [1.917, 5.953, 7.708], [3.85, 1.557, 8.459], [6.113, 4.17, 6.208], [4.474, 1.547, 12.178], [7.83, 6.859, 9.598], [3.605, 5.068, 12.133], [5.738, 0.78, 11.54], [1.891, 1.73, 6.102], [5.171, 9.845, 7.388], [1.711, 4.211, 10.495], [8.015, 0.734, 6.919], [0.844, 2.901, 6.607], [1.711, 1.334, 12.966], [9.223, 9.119, 5.752], [2.683, 10.059, 7.534], [0.941, 3.118, 8.22], [0.325, 9.278, 9.42], [7.916, 8.434, 9.272], [2.395, 0.167, 6.048], [3.884, 2.661, 11.114], [7.473, 9.774, 12.867], [8.362, 2.306, 6.74], [1.58, 8.628, 10.184], [4.749, 7.971, 5.331], [0.517, 7.113, 5.869], [4.431, 6.442, 5.715], [9.388, 8.743, 9.908], [0.293, 8.938, 7.868], [10.108, 2.744, 10.513], [5.069, 9.499, 5.789], [8.221, 2.286, 17.622], [6.444, 2.686, 18.999], [9.156, 2.45, 15.759], [3.155, 9.323, 21.361], [4.272, 7.575, 21.65], [5.637, 0.572, 23.123], [1.743, 7.554, 19.173], [3.153, 5.828, 21.362], [4.27, 0.574, 21.648], [2.024, 9.61, 17.609], [4.826, 2.359, 13.512], [6.936, 9.317, 22.751], [3.155, 2.326, 21.36], [9.813, 7.617, 19.648], [8.405, 5.821, 21.362], [5.681, 2.318, 21.164], [8.08, 0.568, 23.173], [7.078, 6.495, 17.147], [0.587, 9.188, 19.161], [1.687, 9.322, 22.755], [0.345, 5.91, 19.01], [2.831, 4.076, 23.174], [1.402, 7.699, 13.252], [4.476, 7.592, 19.399], [8.08, 4.066, 23.172], [4.27, 4.077, 21.648], [8.085, 7.57, 23.179], [6.932, 2.317, 22.749], [0.782, 10.165, 15.868], [1.956, 3.016, 12.797], [-0.172, 8.529, 15.2], [1.684, 2.324, 22.75], [3.021, 7.267, 17.682], [0.388, 4.074, 23.124], [8.406, 9.317, 21.361], [8.792, 7.565, 16.41], [6.871, 0.483, 18.953], [9.524, 7.569, 21.653], [9.52, 4.069, 21.649], [0.435, 9.313, 21.171], [6.935, 5.818, 22.751], [4.318, 0.33, 19.487], [5.744, 9.246, 19.037], [2.836, 7.576, 23.181], [0.482, 2.157, 18.982], [8.707, 5.876, 11.992], [4.67, 3.972, 19.476], [1.665, 0.52, 19.572], [5.683, 9.316, 21.167], [5.643, 7.57, 23.124], [3.614, 3.988, 17.779], [2.188, 5.302, 18.195], [5.638, 4.072, 23.122], [1.684, 5.824, 22.754], [4.621, 5.847, 17.362], [0.431, 2.318, 21.166], [7.265, 4.399, 19.239], [6.173, 6.069, 19.001], [5.682, 5.819, 21.166], [9.654, 0.568, 19.52], [0.433, 5.818, 21.168], [-0.267, 3.985, 19.426], [8.794, 3.668, 14.235], [2.83, 0.575, 23.173], [8.404, 2.317, 21.358], [7.067, 1.789, 15.195], [0.393, 7.569, 23.129], [0.389, 0.574, 23.124], [0.086, 1.188, 17.175], [8.19, 5.474, 13.843], [4.618, 8.51, 16.828], [9.52, 0.568, 21.649], [5.488, 3.051, 17.253], [9.789, 6.278, 17.444], [1.821, 7.117, 16.185], [1.727, 3.606, 14.859], [7.047, 7.844, 19.272], [4.124, 11.06, 16.902], [5.515, 3.025, 15.202], [9.839, 9.217, 17.507], [7.388, 7.292, 14.738], [0.381, 0.884, 12.196], [7.264, 10.325, 14.727], [1.708, 5.422, 14.144], [0.313, 3.567, 16.162], [3.099, 0.662, 12.496], [9.693, 6.215, 14.886], [0.804, 6.997, 14.735], [2.996, 0.587, 18.328], [2.439, 2.36, 18.172], [8.529, 0.263, 17.83], [5.708, 6.65, 15.696], [6.291, 4.832, 14.784], [3.539, 3.591, 15.699], [7.472, 9.471, 16.584], [3.106, 6.741, 13.022]]}, "run_times": ["melt and quench of 2 cells with the learned potential PET-MAD, 64 runs (168 atoms): 3,478 to 8,667 s each on 4 vCPUs (AMD EPYC).", "r²SCAN relaxation, 128 runs (168 atoms): 98 to 833 s each on 16 vCPUs (AMD EPYC, Intel Xeon).", "HSE06 single point, 4 runs (168 atoms): 520 to 907 s each on 16 vCPUs (AMD EPYC, Intel Xeon)."]}